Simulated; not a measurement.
{"formula": "SrLa3Mg4", "space_group": "Pmmm", "property": "Bader charges", "method": {"name": "r²SCAN, with Bader's analysis of the density", "program": "our DFT code", "known_error": "In our tests on over 100 crystals, our DFT code's and VASP's mean charges of an element differed by 0.01 e in the median, and by about 0.3 e at most, in perchlorates, where our DFT code's match a calculation with all the electrons."}, "notes": ["Sites are numbered by element in the order of the structure's list, and are given only where an element's atoms differ by 0.05 e or more.", "A Bader charge is not an oxidation state: in a salt it's usually smaller, and in an alloy it also counts how the atoms share the space.", "Our own script averages the atoms' charges, and gives any maximum of the density on a bond between two like atoms of a non-metal or metalloid to those atoms.", "Electrons between the atoms, as in an electride, count as an atom's unless the density has a maximum there."], "structure": {"cell": {"a": 4.02, "b": 5.714, "c": 11.402}, "sites": [["Sr", "1a", 0, 0, 0], ["La", "1c", 0, 0, 0.5], ["La", "2r", 0, 0.5, 0.255], ["Mg", "1f", 0.5, 0.5, 0], ["Mg", "1h", 0.5, 0.5, 0.5], ["Mg", "2s", 0.5, 0, 0.257]], "relaxed_in": "r²SCAN", "starting_structure": "a calculated one from the Alexandria database"}, "values": {"mean_charges_e": {"Sr": 1.11, "La": 0.65, "Mg": -0.77}, "charges_of_unlike_sites_e": {"Mg1": -0.95, "Mg2": -0.6, "Mg3": -0.76}, "mean_basin_volumes_Å3": {"Sr": 24.0, "La": 33.8, "Mg": 34.1}}, "ground_state": {"method": "r²SCAN", "program": "our DFT code", "energy_above_hull_meV_per_atom": 26, "magnetic_order": "none"}, "run_times": {"this_property": ["Our DFT code, r²SCAN single point with Bader charges (8 atoms, 324 k-points): 23 s on 4 vCPUs (AMD EPYC)."]}}